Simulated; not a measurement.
{"material": "amorphous SiO₂/largely crystalline HfO₂ with an oxide layer of 75% W and 25% Sr", "family": "dipole layers between amorphous silica and largely crystalline hafnia", "design": {"dopant": "W", "codopant": "Sr", "share": 25}, "added_cations_1e14_per_cm2": {"Sr": 1.81, "W": 5.44}, "method": "Learned potentials made this structure. NEP89 quenched the two films, and PET-MAD relaxed them, and then, with every mass set to 25 u, melted the middle of the stack at 5000 K, held it at 3200 K for 4.5 ps, cooled it to 1400 K in 9 ps and then to 100 K, and relaxed it. r²SCAN at 500 eV (PAW, Γ point, dipole correction) then relaxed it for up to 12 steps, towards 0.12 eV/Å. Atoms tagged 0 stayed where the potentials put them, and those tagged 2 moved as one body. The undoped stacks' and crystalline oxides' values were calculated beforehand in the DFT code, with the same PAW files. A threshold shift is the vacuum step of a blank, which is the same stack with a layer of HfO₂, less this stack's.", "check_against_measurements": "This method missed its check: for six elements, differences between mean shifts were 0.32 V off, where 0.25 was allowed and predicting no change gives 0.44. That supports a large change's direction, and not its size. The other quantities are unchecked. Measured with Sr alone, in other stacks: the most negative of five caps of unknown dose (Kirsch et al., Applied Physics Letters, 2008), whose shifts were 0.25 to 0.6 V in size (Sivasubramani et al., VLSI Symposium 2007). No measured shift was compared for W.", "limits": "There is no silicon channel, gate metal or fixed charge, and the layer was put at the interface by hand. The potentials have no explicit long-range electrostatics. PET-MAD's energies favour large dipoles more than r²SCAN's do, so it probably exaggerates differences between layers. The slab's free faces can set its gap. The melt's height is fixed by an assumed volume for each oxide, which the added thickness mostly repeats.", "note": "This is one small glass. Its step scatters from glass to glass by 0.6 to 1.2 V, depending on the layer, so only the mean of many is a prediction. A state's shares are as the DFT code divides it among the atoms, and another division would give other shares.", "zero_of_the_shifts": "The blank only adds HfO₂ to HfO₂, which should shift nothing, yet its vacuum step lies 0.26 ± 0.05 V from that of the stack with no layer, for an unknown cause. So the zero of these shifts is unsure by about that much, and those from the blank were mostly more negative than the measured ones.", "threshold_shift_of_all_cells_V": {"mean": -0.501, "standard_error": 0.077, "cells": 128, "mean_from_the_stack_with_no_layer": -0.236}, "r2SCAN": {"vacuum_step_hafnia_less_silica_eV": -1.975, "slab_gap_eV": 2.142, "highest_filled_state_shares": {"Si": 0.04, "O": 0.95, "Hf": 0.0, "W": 0.0, "Sr": 0.01}, "lowest_empty_state_shares": {"Si": 0.0, "O": 0.36, "Hf": 0.07, "W": 0.57, "Sr": 0.0}, "threshold_shift_V": 1.354, "largest_force_left_eV_per_angstrom": 0.054, "dopants": {"Sr": {"effective_coordination_number": 5.55, "oxygen_bond_angstrom": 2.618, "share_of_its_oxygens_on_Si": 0.5, "share_of_its_oxygens_on_Hf": 0.57}, "W": {"effective_coordination_number": 4.59, "oxygen_bond_angstrom": 1.852, "share_of_its_oxygens_on_Si": 0.03, "share_of_its_oxygens_on_Hf": 0.83}}, "Si_O_Si_bridges": 44, "oxygens_on_one_Si": 8, "O_O_bonds": 0}, "structure_from_the_learned_potentials": {"cell_angstrom": [10.5, 10.5, 31.0], "elements": "Si O O Si Si O O O O Si O O O Si O Si O Si O O O O Si O Si Si Si Si O O Si O O O Si Si Si Si O O O O Si O O O Si O O O O O O O O Si O O O O O O O O O Si O Si O Si O Si O O O Hf O O Hf O Hf Hf Hf O O Hf Hf O Hf O O O Hf O Hf O O O O O Hf Hf O O Hf O Hf O O O O O O Hf Hf O O Hf O O O O O Hf O Hf O O O Hf O Hf O O O Hf Hf O O Hf O O O O O W O W O O Sr O O O O O W W O W O O O O O O Sr O W O O O", "tags": "0111101011101010110111000111001100110100100001010011111111011110001000012122112121212112222112111121222122111121111221221211222222122112121121211111111111111111111111111111", "positions_angstrom": [[6.169, 8.598, 8.785], [0.607, 0.272, 11.97], [9.966, 3.211, 9.94], [9.888, 10.165, 11.098], [8.172, 5.155, 13.183], [3.147, 6.063, 7.026], [0.57, 2.878, 12.402], [7.966, 6.501, 6.282], [5.364, 8.284, 10.183], [7.998, 8.355, 13.029], [4.974, 10.364, 18.052], [3.481, 0.656, 8.446], [6.642, 4.691, 13.115], [1.668, 5.991, 7.716], [6.472, 8.369, 12.537], [1.436, 3.488, 6.417], [2.013, 9.25, 13.815], [1.431, 1.505, 12.69], [7.749, 8.847, 8.976], [4.568, 7.527, 17.168], [4.965, 1.196, 10.46], [1.714, 7.599, 11.633], [9.06, 3.06, 6.762], [9.16, 4.525, 7.407], [2.323, 1.757, 8.633], [10.368, 3.909, 11.34], [5.144, 4.82, 12.446], [0.954, 6.623, 10.613], [2.502, 4.258, 5.404], [5.231, 5.897, 5.626], [9.155, 8.049, 9.547], [9.027, 4.553, 11.958], [0.892, 1.212, 9.155], [1.892, 6.64, 9.196], [5.23, 7.692, 11.704], [9.394, 4.641, 15.971], [6.396, 6.218, 6.77], [2.353, 7.874, 13.088], [6.425, 4.864, 7.707], [9.197, 1.808, 7.796], [8.398, 6.794, 13.264], [5.918, 7.503, 7.625], [6.14, 3.351, 7.13], [2.119, 2.193, 7.081], [5.834, 2.175, 8.2], [2.964, 2.808, 9.712], [3.899, 4.96, 6.053], [3.95, 7.932, 12.696], [10.445, 3.09, 5.822], [4.702, 3.563, 6.381], [1.572, 6.754, 14.134], [2.922, 1.722, 12.077], [0.966, 5.077, 11.097], [8.758, 4.444, 14.511], [5.365, 6.11, 11.463], [3.932, 2.354, 10.976], [4.875, 3.543, 11.462], [9.053, 0.881, 10.405], [7.493, 2.953, 6.248], [7.354, 6.03, 20.914], [9.883, 7.114, 10.743], [10.21, 9.288, 9.734], [1.642, 1.4, 14.291], [9.209, 6.753, 8.614], [0.376, 6.528, 6.795], [5.028, 0.92, 8.864], [8.897, 9.227, 11.983], [9.854, 1.72, 9.278], [5.696, 10.062, 8.364], [9.309, 6.097, 7.165], [1.32, 4.409, 7.777], [0.781, 7.059, 15.586], [7.458, 10.143, 23.779], [1.827, 6.42, 16.65], [2.204, 2.408, 25.544], [5.708, 3.779, 24.069], [1.313, 2.543, 19.977], [10.004, 0.456, 15.561], [3.96, 6.363, 25.172], [3.284, 5.407, 18.843], [2.208, 3.778, 24.071], [2.759, 7.201, 18.177], [9.207, 9.029, 24.072], [6.502, 9.112, 16.192], [5.711, 5.218, 25.595], [7.482, 2.651, 18.006], [2.056, 10.19, 19.038], [7.456, 7.617, 23.587], [0.46, 6.364, 25.172], [0.455, 7.616, 23.587], [9.208, 7.659, 25.545], [9.143, 8.32, 19.82], [1.659, 10.229, 15.525], [5.71, 10.468, 25.594], [3.636, 7.565, 21.514], [1.401, 0.82, 17.532], [9.973, 3.627, 21.709], [2.651, 3.15, 17.402], [2.205, 7.658, 25.547], [8.693, 9.583, 17.569], [2.207, 9.028, 24.073], [7.46, 6.364, 25.171], [3.953, 7.616, 23.588], [8.257, 4.385, 17.128], [0.458, 1.115, 25.169], [0.458, 10.142, 23.781], [0.395, 1.75, 21.566], [6.543, 8.355, 19.478], [4.211, 3.232, 20.065], [3.54, 0.728, 19.964], [0.454, 2.366, 23.585], [1.174, 8.155, 19.322], [4.693, 5.869, 21.197], [7.141, 1.898, 21.384], [7.568, 8.092, 21.286], [9.208, 10.467, 25.595], [3.951, 2.366, 23.586], [0.628, 2.775, 17.994], [0.46, 4.893, 23.782], [2.209, 10.467, 25.596], [5.261, 1.1, 21.636], [5.705, 2.409, 25.54], [1.937, 8.769, 21.895], [0.894, 4.643, 20.72], [2.211, 5.216, 25.596], [3.958, 1.115, 25.17], [9.205, 2.409, 25.541], [3.958, 4.892, 23.781], [5.706, 7.659, 25.543], [9.208, 3.78, 24.069], [5.921, 3.613, 21.975], [7.459, 1.116, 25.168], [3.957, 10.142, 23.782], [9.336, 1.782, 18.43], [2.27, 1.033, 22.04], [5.707, 9.03, 24.07], [5.454, 9.986, 20.054], [7.453, 2.368, 23.584], [6.978, 1.007, 19.309], [8.86, 10.429, 19.571], [9.209, 5.218, 25.595], [9.445, 8.797, 22.041], [7.459, 4.895, 23.779], [7.332, 10.1, 21.092], [3.885, 10.187, 15.418], [4.15, 4.048, 17.84], [0.374, 4.596, 18.854], [3.616, 2.09, 21.391], [7.516, 1.289, 16.264], [5.835, 5.162, 18.771], [7.531, 7.057, 17.75], [7.317, 3.399, 19.971], [0.446, 8.596, 15.819], [5.478, 8.645, 21.859], [3.968, 4.938, 13.47], [2.407, 3.609, 21.96], [4.78, 9.289, 16.668], [6.056, 4.887, 20.54], [8.222, 9.217, 14.414], [8.432, 10.294, 15.933], [0.137, 3.639, 16.194], [9.009, 1.23, 21.282], [2.638, 9.145, 17.324], [5.503, 2.797, 17.701], [4.385, 4.864, 16.35], [9.88, 6.226, 15.93], [2.372, 4.148, 14.836], [1.934, 6.458, 21.093], [0.362, 7.884, 21.043], [10.053, 6.31, 21.12], [0.366, 10.484, 20.148], [3.721, 8.577, 19.763]]}, "structure_after_r2SCAN": {"cell_angstrom": [10.5, 10.5, 31.0], "elements": "Si O O Si Si O O O O Si O O O Si O Si O Si O O O O Si O Si Si Si Si O O Si O O O Si Si Si Si O O O O Si O O O Si O O O O O O O O Si O O O O O O O O O Si O Si O Si O Si O O O Hf O O Hf O Hf Hf Hf O O Hf Hf O Hf O O O Hf O Hf O O O O O Hf Hf O O Hf O Hf O O O O O O Hf Hf O O Hf O O O O O Hf O Hf O O O Hf O Hf O O O Hf Hf O O Hf O O O O O W O W O O Sr O O O O O W W O W O O O O O O Sr O W O O O", "tags": "0111101011101010110111000111001100110100100001010011111111011110001000012122112121212112222112111121222122111121111221221211222222122112121121211111111111111111111111111111", "positions_angstrom": [[6.169, 8.598, 8.785], [0.607, 0.253, 11.957], [9.987, 3.22, 9.892], [9.909, 10.156, 11.042], [8.212, 5.11, 13.124], [3.147, 6.063, 7.026], [0.551, 2.864, 12.355], [7.966, 6.501, 6.282], [5.388, 8.282, 10.188], [8.068, 8.315, 12.956], [5.241, 10.362, 17.886], [3.481, 0.656, 8.446], [6.688, 4.614, 13.146], [1.668, 5.991, 7.716], [6.514, 8.39, 12.564], [1.436, 3.488, 6.417], [2.135, 9.253, 13.755], [1.434, 1.511, 12.635], [7.749, 8.847, 8.976], [4.849, 7.558, 16.944], [4.975, 1.205, 10.457], [1.745, 7.61, 11.602], [9.06, 3.06, 6.762], [9.16, 4.525, 7.407], [2.323, 1.757, 8.633], [10.375, 3.909, 11.292], [5.223, 4.823, 12.422], [0.966, 6.628, 10.6], [2.502, 4.258, 5.404], [5.231, 5.897, 5.626], [9.16, 8.06, 9.529], [9.001, 4.522, 11.862], [0.892, 1.212, 9.155], [1.892, 6.64, 9.196], [5.312, 7.681, 11.697], [9.569, 4.64, 15.863], [6.396, 6.218, 6.77], [2.426, 7.858, 13.032], [6.425, 4.864, 7.707], [9.197, 1.808, 7.796], [8.408, 6.746, 13.199], [5.918, 7.503, 7.625], [6.14, 3.351, 7.13], [2.119, 2.193, 7.081], [5.834, 2.175, 8.2], [2.987, 2.829, 9.68], [3.899, 4.96, 6.053], [4.016, 7.885, 12.654], [10.445, 3.09, 5.822], [4.702, 3.563, 6.381], [1.657, 6.762, 14.082], [2.919, 1.742, 12.023], [0.97, 5.086, 11.105], [8.91, 4.436, 14.419], [5.539, 6.108, 11.463], [3.947, 2.376, 10.944], [4.889, 3.558, 11.448], [9.057, 0.884, 10.402], [7.493, 2.953, 6.248], [7.71, 6.0, 20.708], [9.908, 7.133, 10.728], [10.23, 9.299, 9.67], [1.715, 1.425, 14.227], [9.209, 6.753, 8.614], [0.376, 6.528, 6.795], [5.028, 0.92, 8.864], [8.887, 9.186, 11.855], [9.854, 1.72, 9.278], [5.696, 10.062, 8.364], [9.309, 6.097, 7.165], [1.32, 4.409, 7.777], [0.931, 7.06, 15.551], [7.899, 10.146, 23.606], [2.013, 6.394, 16.566], [2.645, 2.41, 25.371], [6.15, 3.782, 23.896], [1.588, 2.565, 19.838], [10.202, 0.43, 15.459], [4.401, 6.365, 24.999], [3.568, 5.4, 18.725], [2.649, 3.78, 23.898], [3.088, 7.174, 17.987], [9.648, 9.032, 23.899], [6.684, 9.181, 15.962], [6.152, 5.22, 25.422], [7.732, 2.574, 17.803], [2.438, 10.185, 18.899], [7.898, 7.62, 23.414], [0.901, 6.367, 24.999], [0.896, 7.619, 23.414], [9.649, 7.661, 25.372], [9.57, 8.359, 19.662], [1.82, 10.25, 15.439], [6.151, 10.47, 25.422], [4.052, 7.542, 21.339], [1.702, 0.824, 17.437], [10.302, 3.627, 21.625], [2.89, 3.181, 17.258], [2.646, 7.66, 25.374], [8.873, 9.576, 17.419], [2.648, 9.031, 23.9], [7.901, 6.366, 24.998], [4.394, 7.619, 23.415], [8.434, 4.36, 17.006], [0.899, 1.117, 24.996], [0.899, 10.144, 23.608], [0.77, 1.74, 21.424], [6.933, 8.338, 19.285], [4.568, 3.228, 19.9], [3.909, 0.757, 19.807], [0.895, 2.368, 23.412], [1.566, 8.133, 19.182], [5.059, 5.822, 21.057], [7.527, 1.892, 21.217], [8.0, 8.065, 21.07], [9.649, 10.47, 25.422], [4.392, 2.368, 23.413], [0.887, 2.794, 17.87], [0.901, 4.896, 23.609], [2.65, 10.469, 25.423], [5.661, 1.071, 21.477], [6.146, 2.412, 25.368], [2.37, 8.786, 21.726], [1.209, 4.658, 20.604], [2.652, 5.218, 25.424], [4.4, 1.118, 24.997], [9.646, 2.412, 25.368], [4.399, 4.895, 23.609], [6.147, 7.661, 25.37], [9.649, 3.782, 23.896], [6.302, 3.591, 21.812], [7.9, 1.118, 24.995], [4.398, 10.144, 23.609], [9.626, 1.769, 18.241], [2.678, 1.044, 21.886], [6.148, 9.032, 23.898], [5.856, 9.948, 19.869], [7.895, 2.371, 23.412], [7.307, 0.964, 19.142], [9.244, 10.424, 19.392], [9.65, 5.22, 25.422], [9.872, 8.812, 21.883], [7.9, 4.897, 23.606], [7.747, 10.068, 20.916], [4.049, 10.341, 15.29], [4.419, 4.033, 17.707], [0.644, 4.601, 18.755], [4.023, 2.081, 21.235], [7.708, 1.285, 16.091], [6.096, 5.154, 18.603], [7.518, 6.998, 17.388], [7.619, 3.365, 19.774], [0.648, 8.597, 15.839], [5.896, 8.616, 21.675], [4.034, 5.026, 13.413], [2.786, 3.599, 21.787], [4.969, 9.363, 16.461], [6.413, 4.855, 20.356], [8.484, 9.132, 14.313], [8.62, 10.272, 15.792], [0.328, 3.656, 16.087], [9.391, 1.251, 21.06], [2.932, 9.132, 17.164], [5.749, 2.768, 17.548], [4.66, 4.871, 16.227], [10.027, 6.23, 15.861], [2.522, 4.091, 14.76], [2.299, 6.458, 20.982], [0.775, 7.896, 20.898], [10.406, 6.341, 20.997], [0.766, 10.472, 20.01], [4.106, 8.558, 19.593]]}, "run_times": ["melt and quench of 2 cells with the learned potential PET-MAD, 64 runs (172 atoms): 2,326 to 5,954 s each on 4 vCPUs (AMD EPYC, Intel Xeon).", "r²SCAN relaxation, 128 runs (172 atoms): 147 to 1,812 s each on 16 vCPUs (AMD EPYC, Intel Xeon).", "HSE06 single point, 4 runs (172 atoms): 486 to 867 s each on 16 vCPUs (AMD EPYC, Intel Xeon)."]}